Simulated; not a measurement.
{"formula": "Sr2Eu2Sb2O", "space_group": "I4/mmm", "property": "relaxed structure and formation energy", "method": {"name": "r²SCAN+rVV10", "program": "dft"}, "notes": ["A learned potential took the relaxation's first steps, and DFT finished it. No distortion of lower symmetry was looked for, except any that an order of spins or orbitals brings, so the crystal may be unstable against one.", "The hull is built from a list of measured and predicted phases of these elements, in the same method. Most of those were relaxed by a learned potential and then loosely by DFT, which in a few left the potential's cell as it was.", "Our list of phases has no other structure of this formula, so none was compared.", "r²SCAN can make the volume of a compound of divalent Eu 5% too small."], "caution": "Some of these results are doubtful; see the notes after them.", "values": {"formation_energy_eV_per_atom": -1.866, "energy_above_hull_meV_per_atom": 0, "cohesive_energy_eV_per_atom": 4.31, "band_gap_eV": 0.0, "states_at_fermi_level_per_eV_per_atom": 0.07, "unenhanced_sommerfeld_coefficient_mJ_per_K2_per_mol_of_atoms": 0.17, "density_g_per_cm3": 6.02, "volume_Å3_per_atom": 29.11, "magnetic_order": "ferromagnetic", "kind_of_order_is_decided_in_this_method": false, "net_moment_μB_per_formula_unit": 14.0, "formation_energy_with_spin_orbit_eV_per_atom": -1.869, "band_gap_with_spin_orbit_eV": 0.0, "states_at_fermi_level_with_spin_orbit_per_eV_per_atom": null, "dimensions_of_bonding": 3, "is_polar": false, "nearest_neighbours_Å": {"Eu–O": 2.44, "Sr–O": 2.87, "Sr–Sb": 3.36}, "neighbours": {"Sr": "1 O at 2.87 Å and 5 Sb (1 at 3.36 and 4 at 3.50 Å)", "Eu": "2 O at 2.44 Å (180° apart), 4 Sb at 3.36 Å and 4 Eu at 3.45 Å", "Sb": "5 Sr (1 at 3.36 and 4 at 3.50 Å) and 4 Eu at 3.36 Å", "O": "4 Eu at 2.44 Å and 2 Sr at 2.87 Å [OEu₄Sr₂ octahedron, uneven bonds]"}, "shortest_distances_of_other_pairs_Å": {"Sr–Eu": 3.77}, "lowest_mixture_of_other_formulas": [{"formula": "Eu4Sb2O", "space_group": "I4/mmm", "share_of_atoms": 0.5, "formation_energy_eV_per_atom": -1.844, "structure_is_from": "the Materials Project"}, {"formula": "Sr4Sb2O", "space_group": "I4/mmm", "share_of_atoms": 0.5, "formation_energy_eV_per_atom": -1.845, "structure_is_from": "the Materials Project"}], "energy_above_that_mixture_meV_per_atom": -22}, "structure": {"cell": {"a": 4.884, "c": 17.082}, "sites": [["Sr", "4e", 0, 0, 0.1679], ["Eu", "4c", 0, 0.5, 0], ["Sb", "4e", 0, 0, 0.3645], ["O", "2a", 0, 0, 0]], "relaxed_in": "r²SCAN+rVV10", "before_relaxation": {"source": "a calculated one, made by putting other elements into a structure from the Materials Project or the Crystallography Open Database and relaxing it with the learned potential PET-OMat", "space_group": "I4/mmm", "cell": {"a": 4.936, "c": 17.226}, "sites": [["Sr", "4e", 0, 0, 0.1694], ["Eu", "4c", 0, 0.5, 0], ["Sb", "4e", 0, 0, 0.365], ["O", "2a", 0, 0, 0]]}}, "notes_on_the_results": {"notes": ["The values with spin–orbit coupling rest on a further run, with no atom moved and the spins started along c. All the others leave it out. The states vary steeply with energy near the Fermi level, so their average can be far from the density at that level itself.", "The states at the Fermi level are averaged over about 0.1 eV. Its bands overlap so little that this average may be what gives it most of them, so they and the Sommerfeld coefficient are only rough.", "The formation energy is relative to fcc Sr (ferromagnetic in r²SCAN+rVV10, unlike the real metal; the moments lower that metal by about 8 meV per Sr atom), distorted bcc Eu (antiferromagnetic in r²SCAN+rVV10), rhombohedral Sb and O₂ molecules.", "The relaxed crystal is itself among the listed phases, one from OQMD.", "The magnetic order is undecided, since the lowest states are too close to rank with confidence.", "It has no gap, as the valence and conduction bands overlap, by at least 0.17 eV. r²SCAN puts europium's filled 4f states too high, which often closes a gap, and then makes its magnetic order unreliable. In that functional the crystal's electrons nearly fill whole bands, so the real one may well be a semiconductor.", "With spin–orbit coupling it has no gap, as the valence and conduction bands, of both spins together, overlap by at least 0.13 eV. Without it there is none, as they overlap by at least 0.17 eV. The two overlaps come from different k-points, so a change in them needn't all be the coupling's.", "r²SCAN+rVV10 can choose the wrong magnetic order in a metal."], "on_the_method": {"known_error": "On compounds with a large volume per atom in our tests, it missed measured formation enthalpies by 0.06 eV per atom and volumes by 1.7% on average. Its competing phases and elements may have used any of our builds. Put on one zero, their energies agreed within 0.13 meV per atom in nine of ten, but about one magnetic run in fifty ended in another state."}}, "run_times": {"relaxation_and_ground_state": ["r²SCAN+rVV10 single point, 7 runs (7 atoms, spin-polarised): from 14 s (147 k-points, light settings) to 31 s (392 k-points) on 4 vCPUs (Intel Xeon), summing to 2.2 min.", "r²SCAN+rVV10 single point, 8 runs (spin-polarised): from 9 s (14 atoms, 100 k-points, light settings) to 43 s (28 atoms, 50 k-points, light settings) on 16 vCPUs (Intel Xeon), summing to 2.7 min.", "r²SCAN+rVV10 relaxation (7 atoms, 243 k-points, spin-polarised, 5 steps): 44 s on 16 vCPUs (Intel Xeon).", "r²SCAN+rVV10 single point with band energies, 6 runs (7 atoms, 392 k-points, spin-polarised): from 12 s (bands at 5 k-points) to 37 s (bands at 10 k-points) on 16 vCPUs (Intel Xeon), summing to 2.7 min.", "r²SCAN+rVV10 single point with density of states (7 atoms, 147 k-points, 1,176-point k-mesh for the density of states, spin-polarised): 27 s on 16 vCPUs (Intel Xeon).", "r²SCAN+rVV10+SOC single point with density of states (7 atoms, 147 k-points, 1,176-point k-mesh for the density of states): 54 s on 16 vCPUs (Intel Xeon).", "r²SCAN+rVV10+SOC single point with band energies (7 atoms, 147 k-points, bands at 15 k-points): 19 s on 16 vCPUs (Intel Xeon).", "Together these used 2.2 vCPU-hours."]}}